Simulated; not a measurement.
{"formula": "Nd(HCO2)3", "space_group": "R3m", "property": "relaxed structure and formation energy", "method": {"name": "r²SCAN", "program": "our DFT code", "known_error": "On compounds of trivalent lanthanides with 4f in the core in our tests, it missed measured volumes by 1.5% and five formation enthalpies by 0.1 eV per atom on average. Its competing phases and elements may have used any of our builds. Put on one zero, their energies agreed within 0.13 meV per atom in nine of ten, but about one magnetic run in fifty ended in another state."}, "notes": ["A learned potential took the relaxation's first steps, and DFT finished it. No distortion of lower symmetry was looked for, except any that an order of spins or orbitals brings, so the crystal may be unstable against one.", "The hull is built from a list of measured and predicted phases of these elements, in the same method. Most of those were relaxed by a learned potential and then loosely by DFT, which in a few left the potential's cell as it was.", "The formation energy leaves out zero-point energy, which matters with so much hydrogen.", "An organic compound can lie far above the hull and still keep, since its bonds change only over high barriers.", "A label such as O1 counts that element's sites, in the structure's order.", "The formation energy is relative to double hcp Nd, H₂ molecules, graphite and O₂ molecules.", "Our list of phases has no other structure of this formula, so none was compared.", "Nd is calculated as trivalent, with its 4f electrons held in the core, so their moment and levels are left out. Its PAW file is pslibrary's, regenerated with an added f projector that was set by agreement with VASP.", "Holding 4f in the core leaves false steps in formation energy from one lanthanide to the next. In our tests against measurement, and relative to La₂O₃, the sesquioxides in plain r²SCAN are bound too weakly by 0.4 eV for each Pr, 0.25 for Nd and 0.1 for Sm, and too strongly by up to 0.1 for Tb to Er and 0.2 for Tm. Gd's and Lu's, with 4f in the valence, are 0.15 and 0.2 too weak on that scale. The steps are smaller in alloys. The energy above the hull mostly cancels these steps. A frozen 4f shell overstates the lanthanides' contraction. In our r²SCAN tests against measured cells, insulators' volumes were typically 2% too large with Pr or Nd and 1 to 2% too small with Dy to Tm, against 0.5% too large with Y, La or Lu.", "The gap in r²SCAN is usually too narrow, but the 4f levels that are left out, above all Pr's and Tb's, can really lie inside a wide gap, and make the real one narrower still."], "values": {"formation_energy_eV_per_atom": -1.545, "energy_above_hull_meV_per_atom": 122, "band_gap_eV": 4.73, "gap_is_direct": true, "least_direct_gap_eV": 4.73, "density_g_per_cm3": 3.51, "volume_Å3_per_atom": 10.16, "magnetic_order_without_4f_moments": "none", "dimensions_of_bonding": 3, "is_polar": true, "nearest_neighbours_Å": {"H–C": 1.1, "C–O": 1.25, "Nd–O": 2.46}, "neighbours": {"Nd": "9 O (3 at 2.46, 3 at 2.55 and 3 at 2.58 Å)", "H": "1 C at 1.10 Å", "C": "1 H at 1.10 Å and 2 O at 1.25 and 1.27 Å (O–C–O 124°)", "O1": "1 C at 1.25 Å and 1 Nd at 2.46 Å", "O2": "1 C at 1.27 Å and 2 Nd at 2.55 and 2.58 Å"}, "lowest_mixture_of_other_formulas": [{"formula": "Nd2(CO3)3", "space_group": "I2_13", "share_of_atoms": 0.538, "formation_energy_eV_per_atom": -2.423, "structure_is_by_analogy": true}, {"formula": "H2O", "space_group": "Cmc2_1", "share_of_atoms": 0.346, "formation_energy_eV_per_atom": -1.045, "structure_is_from": "the Materials Project"}, {"formula": "C", "share_of_atoms": 0.115}], "energy_above_that_mixture_meV_per_atom": 122}, "measured": ["Measured at an unlisted temperature: a = 10.592 Å and c = 4.064 Å (Lin et al., Dalton Transactions, 2008; COD 7004547). The relaxed volume is 0.4% larger. In the measured cell, the relaxed fractional coordinates put every atom but H within 0.01 Å of its measured place, and every H within 0.18 Å. A measured place of H is often rough, above all where it was found with X-rays, which hardly see H and put it too near the atom that it is bonded to.", "Measured: volume 10.12 Å³/atom (296 K, diffraction)."], "structure": {"cell": {"a": 10.588, "c": 4.082}, "sites": [["Nd", "3a", 0, 0, 0], ["H", "9b", 0.1613, 0.8387, 0.4634], ["C", "9b", 0.1802, 0.8198, 0.2082], ["O", "9b", 0.1339, 0.8661, 0.983], ["O", "9b", 0.2485, 0.7515, 0.1628]], "relaxed_in": "r²SCAN", "before_relaxation": {"source": "a measured one from the Crystallography Open Database", "space_group": "R3m", "cell": {"a": 10.592, "c": 4.064}, "sites": [["Nd", "3a", 0, 0, 0], ["H", "9b", 0.1635, 0.8365, 0.4216], ["C", "9b", 0.1805, 0.8195, 0.2059], ["O", "9b", 0.1341, 0.8659, 0.9822], ["O", "9b", 0.2485, 0.7515, 0.1637]]}}, "notes_on_the_results": {"notes": ["Through its 9 O, Nd shares faces with 2 Nd. That count leaves out C.", "The relaxed crystal is itself among the listed phases, one from the Materials Project, and the Materials Project or the COD lists a sample in its space group.", "No moments survive from a start with parallel spins.", "The band gap is direct, at the zone-boundary point k = (0, 1, 0.5). Here k is in the reciprocal axes of the conventional cell."]}, "run_times": {"relaxation_and_ground_state": ["Our DFT code, r²SCAN single point, 2 runs (13 atoms): 13 s (320 k-points) and 14 s (112 k-points, spin-polarised) on 4 vCPUs (AMD EPYC).", "Our DFT code, r²SCAN relaxation (13 atoms, 112 k-points, 6 steps): 15 s on 4 vCPUs (AMD EPYC).", "Our DFT code, r²SCAN single point with band energies, 2 runs (13 atoms, 112 k-points): 9 s (bands at 14 k-points) and 12 s (bands at 61 k-points) on 4 vCPUs (AMD EPYC).", "Together these used 4.2 vCPU-minutes."]}}